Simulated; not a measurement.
{"fragment": "TaHBr4", "formula": "TaHBr4", "face": "Al₃Ta(110)", "about": "Part of a network of reactions for the thermal atomic layer deposition of Al3Ta on itself. The slab was cut from the crystal at rev-vdW-DF2's lattice (a = 3.846, c = 8.550 Å), and is 8.1 Å thick, with its lowest 57% of atoms held and Al outermost. In rev-vdW-DF2 it had the lowest surface energy of 23 endings of 9 low-index faces that aren't polar, each in its smallest cell, at chemical potentials midway between those of the film's equilibria with its two neighbouring solids. In rev-vdW-DF2's tests of this slab with Cl, CO and an adatom, a finer k-mesh than the energies' moved an energy of adsorption by up to 0.01 eV (0.7%), a wider cell (where the site was the same) by 0.01 eV (0.6%), and more held layers by 0.04 eV (2.3%), where the percentages are of those energies' mean size.", "method": "Plane-wave PAW DFT. rev-vdW-DF2 made the structures and vibrations, from starts that learned potentials proposed, and r²SCAN+rVV10, optB88-vdW and RPBE are single points on those structures. optB88-vdW is close kin to rev-vdW-DF2, so their agreement shows little, and RPBE has no dispersion, so it binds large fragments too weakly. A star marks what is adsorbed. Each fragment is alone in its cell on a clean face, where a film that grows is crowded and rough. Energies are electronic, with no zero-point energy unless they say so. The slab is Al66Ta18, with its lowest 48 atoms held, in a cell of 1.40 nm² by 25 Å, with a dipole correction. Its k-mesh is 2×2 shifted for structures and 3×3 for energies, which are extrapolated from a Gaussian smearing of 0.2 eV. Each energy had a search for lower electronic states. rev-vdW-DF2's also tested for a magnet, and the other methods have spin only where it found one. Free molecules and solids were relaxed in rev-vdW-DF2 too, in cells and meshes of their own, and each method has one cutoff for them and the slab. Atoms count as bonded within 1.22 times the sum of their covalent radii plus 0.1 Å, and hollows of different stacking aren't told apart. Wavenumbers are with the slab held still, so by the reduced mass the stretch of a bond to one of its atoms is too low, by up to about half where that atom is much the lighter.", "search": "The learned potential PET-MAD relaxed 112 starts, which were made by docking it at random sites. It then tried 96 changes to the lowest. Another learned potential relaxed 144 more starts. DFT relaxed 5 of the proposed structures.", "known_errors": ["Against 9 binding energies of H, O and small molecules on Ru, Rh and Ir, derived from measurements, the mean absolute error was 0.33 eV (29% of the mean size) in rev-vdW-DF2, 0.49 (43%) in r²SCAN+rVV10, 0.33 (29%) in optB88-vdW and 0.29 (25%) in RPBE. In rev-vdW-DF2, all of them were too strong. RPBE's error is mostly that of NH₃ and two alkanes, which it binds too weakly or not at all. In rev-vdW-DF2, 7 differences between them of over 0.2 eV (0.61 on average) were 25% off, and 100% had the right sign. So rev-vdW-DF2 missed our pass mark (0.2 eV and 25%, with differences under 50% off and 85% right in sign). Trends between faces are barely tested. No measured case had a halogen, a precursor or a large ligand, or was on Mo or a compound.", "In all 26 whole reactions that were checked against tabulated enthalpies (of metal halides, carbonyls and RuO₄), all four methods put the way from the gaseous precursor to the film too far uphill, by a mean 1.6 to 1.9 eV a molecule (47% to 57% of the mean size). Their spread doesn't show this error, and how it's shared among the steps is unknown.", "A random 75 early fragments were searched again, about three times as hard and from another seed. In rev-vdW-DF2 that found a state over 0.1 eV lower (3% of a mean formation energy) in 6 of them, by at most 0.8 eV. The larger ones among them had had about 50 to 65 starts on PET-MAD, where later ones have 112."], "first_starts_that_became_something_else_on_PET-MAD": {"TaHBr3* + Br*": 17}, "formation_energy_eV": {"reaction": "Ta(solid) + 4 HBr(g) → TaHBr4* + 1.5 H2(g)", "rev-vdW-DF2": -5.7, "r²SCAN+rVV10": -6.02, "optB88-vdW": -5.99, "RPBE": -4.3, "range": "1.72 eV, 31% of their mean size (0.32 eV without RPBE)", "signs": "agree"}, "in_rev-vdW-DF2": {"bonded": "Ta to 4 Al and 1 Ta; Br to 2 Al; Br to 1 Al (×2); H to 1 Al", "bonds_to_the_slab_Å": {"Ta1–Al(s)": [2.77, 2.82, 3.12, 3.24], "Ta1–Ta(s)": [2.87], "Br2–Al(s)": [2.66, 2.72], "Br3–Al(s)": [2.48], "Br4–Al(s)": [2.5], "H6–Al(s)": [1.72]}, "own_bonds_Å": {"Ta1–Br2": 2.85, "Ta1–Br3": 2.75, "Ta1–Br4": 2.74, "Ta1–Br5": 2.57, "Ta1–H6": 1.83}, "bader_charge_e": -2.08, "bader_charges_e": {"Ta1": 1.12, "Br2": -0.7, "Br3": -0.69, "Br4": -0.67, "Br5": -0.51, "H6": -0.64}, "work_function_eV": {"clean": 4.01, "with_it": 4.96}, "d_band_centre_of_the_bonded_atoms_when_clean_eV": 0.47, "largest_move_of_a_slab_atom_Å": 0.17, "poses_and_their_eV_above_it_on_the_structures_mesh": [["Ta to 4 Al and 1 Ta; Br to 2 Al; Br to 1 Al (×2); H to 1 Al", 0.0], ["Ta to 4 Al and 1 Ta; Br to 1 Al (×3); H to 1 Al", 0.08], ["Ta to 3 Al and 1 Ta; Br to 1 Al (×4); H to 1 Ta", 0.21], ["Ta to 5 Al and 1 Ta; Br to 1 Al (×4); H to 1 Ta", 0.27]], "structure_Å": "Ta1 0.00 0.00 1.61; Br2 -2.57 1.07 2.21; Br3 -1.35 -2.19 2.59; Br4 2.09 -1.59 2.39; Br5 0.28 0.94 3.99; H6 1.48 1.08 1.68; Ta(s) 0.16 -0.31 -1.24; Al(s) 1.56 -2.39 0.09; Al(s) -1.17 1.99 0.08; Al(s) -1.22 -2.45 0.12; Al(s) 1.53 1.85 0.14; Al(s) -3.92 1.84 0.06"}, "run_times": ["a search for a fragment's poses with the learned potential PET-MAD (90 atoms): 534 s on 16 vCPUs (AMD EPYC).", "relaxations with a learned potential, and not DFT (90 atoms): 28 s on one shared H100.", "rev-vdW-DF2 relaxation of a slab, 6 runs (84 to 90 atoms): 35 to 583 s each on 16 vCPUs (AMD EPYC, Intel Xeon).", "rev-vdW-DF2 single point on a slab, with a search for lower electronic states, 4 runs (84 to 90 atoms): 18 to 1,236 s each on 16 vCPUs (AMD EPYC, Intel Xeon).", "r²SCAN+rVV10 single point on a slab, with a search for lower electronic states, 2 runs (84 to 90 atoms): 126 to 245 s each on 16 vCPUs (AMD EPYC, Intel Xeon).", "optB88-vdW single point on a slab, with a search for lower electronic states, 2 runs (84 to 90 atoms): 29 to 42 s each on 16 vCPUs (AMD EPYC).", "RPBE single point on a slab, with a search for lower electronic states, 2 runs (84 to 90 atoms): 28 to 43 s each on 16 vCPUs (AMD EPYC).", "rev-vdW-DF2 force constants of an adsorbate by finite differences in the DFT code (90 atoms): 472 s on 16 vCPUs (AMD EPYC)."]}